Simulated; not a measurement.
{"formula": "KScGeTe3", "space_group": "P2_1/m", "property": "relaxed structure and formation energy", "method": {"name": "r²SCAN+rVV10", "program": "dft"}, "notes": ["A learned potential took the relaxation's first steps, and DFT finished it. No distortion of lower symmetry was looked for, except any that an order of spins or orbitals brings, so the crystal may be unstable against one.", "The values with spin–orbit coupling rest on a further run, with no atom moved. All the others leave it out.", "The hull is built from a list of measured and predicted phases of these elements, in the same method. Most of those were relaxed by a learned potential and then loosely by DFT, which in a few left the potential's cell as it was.", "In our tests the cohesive energies of 22 transition metals missed by 0.4 eV per atom on average, and a compound carries its elements' errors in proportion.", "A label such as Te1 counts that element's sites, in the structure's order.", "The formation energy is relative to bcc K, hcp Sc (ferromagnetic in r²SCAN+rVV10, unlike the real metal; the moments lower that metal by about 40 meV per Sc atom), diamond Ge and trigonal Te.", "Our list of phases has no other structure of this formula, so none was compared.", "Without spin–orbit coupling, a narrow gap in r²SCAN+rVV10 of a compound of Sb, Te, Hg or Tl can be too wide as well as too narrow.", "With spin–orbit coupling a gap in r²SCAN+rVV10 is usually too narrow, so it needn't be nearer the real one than the gap without."], "structure": {"cell": {"a": 8.949, "b": 4.147, "c": 11.17, "beta": 110.05}, "sites": [["K", "2e", 0.2247, 0.25, 0.2769], ["Sc", "2e", 0.6311, 0.25, 0.1577], ["Ge", "2e", 0.1183, 0.25, 0.5502], ["Te", "2e", 0.119, 0.25, 0.7882], ["Te", "2e", 0.6103, 0.25, 0.8934], ["Te", "2e", 0.6627, 0.25, 0.4316]], "relaxed_in": "r²SCAN+rVV10", "before_relaxation": {"source": "a calculated one from the Alexandria database", "space_group": "P2_1/m", "cell": {"a": 9.148, "b": 4.185, "c": 11.381, "beta": 110.59}, "sites": [["K", "2e", 0.2252, 0.25, 0.2741], ["Sc", "2e", 0.6318, 0.25, 0.1565], ["Ge", "2e", 0.1185, 0.25, 0.5528], ["Te", "2e", 0.1218, 0.25, 0.7903], ["Te", "2e", 0.6056, 0.25, 0.8939], ["Te", "2e", 0.6651, 0.25, 0.4277]]}}, "values": {"formation_energy_eV_per_atom": -1.001, "energy_above_hull_meV_per_atom": 12, "cohesive_energy_eV_per_atom": 3.79, "band_gap_eV": 0.92, "gap_is_direct": false, "least_direct_gap_eV": 0.99, "density_g_per_cm3": 4.6, "volume_Å3_per_atom": 32.45, "magnetic_order": "none", "formation_energy_with_spin_orbit_eV_per_atom": -0.993, "band_gap_with_spin_orbit_eV": 0.79, "least_direct_gap_with_spin_orbit_eV": 0.81, "dimensions_of_bonding": 3, "is_polar": false, "nearest_neighbours_Å": {"Ge–Te": 2.66, "Sc–Te": 2.89, "K–Te": 3.47}, "neighbours": {"K": "7 Te (2 at 3.47, 2 at 3.57 and 3 at 3.70 Å) and 1 Ge at 3.50 Å", "Sc": "6 Te at 2.89 to 2.97 Å [ScTe₆ octahedron]", "Ge": "3 Te (1 at 2.66 and 2 at 2.81 Å) and 2 Ge at 2.90 Å [GeTe₃, with angles of 95 and 100°]", "Te1": "1 Ge at 2.66 Å, 2 Sc at 2.96 Å and 2 K at 3.57 Å", "Te2": "3 Sc (1 at 2.89 and 2 at 2.91 Å) and 2 K at 3.47 Å", "Te3": "2 Ge at 2.81 Å, 1 Sc at 2.97 Å and 3 K at 3.70 Å"}, "shortest_distances_of_other_pairs_Å": {"Sc–Ge": 3.87}, "lowest_mixture_of_other_formulas": [{"formula": "KScTe2", "space_group": "R-3m", "share_of_atoms": 0.667, "formation_energy_eV_per_atom": -1.485, "structure_is_by_analogy": true}, {"formula": "GeTe", "space_group": "R-3m", "share_of_atoms": 0.333, "formation_energy_eV_per_atom": -0.069, "structure_is_from": "Alexandria"}], "energy_above_that_mixture_meV_per_atom": 12}, "notes_on_the_results": {"notes": ["Through its 6 Te, Sc shares edges with 4 Sc and 2 Ge. Through its 3 Te, Ge shares edges with 2 Sc, and corners with 2 Ge (Ge–Te–Ge 95°). That count leaves out K.", "The relaxed crystal is itself among the listed phases, one from Alexandria.", "No moments survive from a start with parallel spins.", "The band gap is indirect, from a point near k = (0.5, 0.08, −0.48) to a point near k = (0.07, 0, 0.27). The least direct gap lies at Γ. Here k is in the reciprocal axes of the conventional cell."], "on_the_method": {"known_error": "On compounds with a large volume per atom in our tests, it missed measured formation enthalpies by 0.06 eV per atom and volumes by 1.7% on average. Its competing phases and elements may have used any of our builds. Put on one zero, their energies agreed within 0.13 meV per atom in nine of ten, but about one magnetic run in fifty ended in another state."}}, "run_times": {"relaxation_and_ground_state": ["The learned potential PET-MAD, first guess at the structure, which DFT may not use (12 atoms): 18 s on 4 vCPUs (AMD EPYC).", "r²SCAN+rVV10 single point, 2 runs (12 atoms): 21 s (36 k-points) and 42 s (30 k-points, spin-polarised) on 4 vCPUs (Intel Xeon).", "r²SCAN+rVV10 single point, 2 runs (12 atoms): 12 s (144 k-points) and 17 s (120 k-points) on 16 vCPUs (Intel Xeon).", "r²SCAN+rVV10 relaxation (12 atoms, 48 k-points, 7 steps): 29 s on 16 vCPUs (Intel Xeon).", "r²SCAN+rVV10 single point with band energies, 3 runs (12 atoms, 60 k-points): from 13 s (bands at 42 k-points) to 37 s (bands at 119 k-points) on 16 vCPUs, summing to 64 s.", "r²SCAN+rVV10+SOC single point with band energies, 2 runs (12 atoms, 36 k-points): 25 s (bands at 13 k-points) and 29 s (with a search for the band edges over many further k-points) on 16 vCPUs (Intel Xeon).", "Together these used 52 vCPU-minutes."]}}